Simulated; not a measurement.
{"property": "charge levels of a point defect", "host": "zinc-blende GaAs", "formula": "GaAs", "space_group": "F-43m", "defect": "a vacancy of Ga", "symbol": "v_Ga", "method": "The defects' values and the gaps are calculated by DFT, and not measured. The main ones are the hybrid HSE06's, with r²SCAN's beside them where those were obtained. The program is the DFT code, a plane-wave PAW code, at 420 eV, with one mean-value k-point in each supercell. In every functional the cell is held at r²SCAN's lattice, and the host's sites and the distances between them are r²SCAN's. At each charge r²SCAN relaxed many starts in the small cell (sites, bonds made or broken, spins and random moves), and the best of those in the main cell. HSE06 then relaxed the best few at the charges that might be stable, with further starts where a carrier might settle on one atom. In the main cell the lowest states' energies add r²SCAN's change from that k-point to a 2×2×2 mesh. Charged cells have Kumagai and Oba's correction (Phys. Rev. B 89, 195205), by our own code, with the static permittivity. Band edges are the perfect crystal's in the same functional, a hybrid's from a coarse mesh plus r²SCAN's change to a fine one, and they aren't shifted to the measured gap. As a check of the size, r²SCAN's lowest structures were relaxed again in the large cell. There is no spin–orbit coupling, dispersion term or vibrational energy. Each run's spin is collinear and fixed. Open shells with no net spin were tried only on dangling bonds in a covalent crystal, or where some moments had turned over by themselves. Holes on separate anions were mostly tried only with parallel spins, so their net spin is undecided.", "known_error": "Against 60 measured levels of pairs, most of them in Si and none a deep one in an oxide, this method's HSE06 missed by 0.09 eV on average and by at most 0.42, so close levels or spins may be in the wrong order, and 14 of the 60 came out metastable or at or beyond a band's edge. Against 18 measured binding energies HSE06 missed by 0.21 eV on average and by at most 0.74, nearly always binding too strongly. Other functionals' values weren't checked against measurements. Levels in wide-gap oxides and nitrides are probably less sure, since they move with the share of exact exchange. The large cell moved about 95% of r²SCAN's levels and bindings by 0.09 eV or less, though it tends to move a layered host's further. Searching 61 defects again, with three times the random moves, found a lower state in HSE06 for 5 of them, by 0.2 to 0.5 eV, and at 7 of 183 stable charges.", "definitions": "Each charge has the lowest sites, shape and spin that were found for it, so a level may join states on unlike sites. Levels are thermodynamic. Stable charges, structures and unlabelled values are HSE06's. A level at or just beyond an edge is of a localised state, and may lie inside the real gap, above all where HSE06's is too narrow. Another functional's values are for the same charges, from its own valence band, and may lie outside its own gap. They're left out where no such state was obtained in it, or its lowest isn't counted. A state isn't counted if a carrier has over 30% of its weight spread on the far half of the atoms, so shallow, hydrogen-like levels are missing, and such a donor or acceptor shows as charged across the gap. Nor is one in which the host breaks down at an extreme charge, by joining its anions with more holes than the parts bring or by further atoms leaving their sites, though most that have a milder charge's shape do count, as do most pairs with v_O at +2. Such states weren't searched in full. A state's energy is its cell's less the perfect cell's, with its electrons exchanged at the valence band's top and no reservoir for its atoms. Its nearest atoms are in Å from its middle. An atom's moment is the spin in its share of the cell, which can be a neighbour's dangling bond's. A small v is a vacancy.", "notes_with_values_in_HSE06_unless_they_name_another_method": ["Some of these results are doubtful; see the notes after them."], "band_gap_eV": {"HSE06": 1.35, "r2SCAN": 0.96}, "stable_charges_in_HSE06": [0, -1, -2, -3], "charge_transition_levels": [{"transition": "(0/-1)", "above_valence_band_eV": {"HSE06": 0.27}, "below_conduction_band_in_HSE06_eV": 1.08}, {"transition": "(-1/-2)", "above_valence_band_eV": {"HSE06": 0.46, "r2SCAN": 0.35, "r2SCAN_in_the_large_cell": 0.33}, "below_conduction_band_in_HSE06_eV": 0.89}, {"transition": "(-2/-3)", "above_valence_band_eV": {"HSE06": 0.69, "r2SCAN": 0.54, "r2SCAN_in_the_large_cell": 0.55}, "below_conduction_band_in_HSE06_eV": 0.66}], "states": [{"method": "HSE06, with r²SCAN's change to the finer mesh in its energy", "charge": 1, "stable_for_fermi_levels_eV": null, "net_spin_μB": 0, "structure": "A 4-fold site of Ga is empty.", "energy_eV": {"HSE06": 3787.879}, "of_which_Kumagai_Oba_correction_eV": -0.043}, {"method": "HSE06, with r²SCAN's change to the finer mesh in its energy", "charge": 0, "stable_for_fermi_levels_eV": [0.0, 0.27], "net_spin_μB": 3, "structure": "A 4-fold site of Ga is empty. Its largest moments, in μB, are 0.57 on As, 0.41 on As, 0.41 on As and 0.41 on As.", "energy_eV": {"HSE06": 3787.641}, "of_which_Kumagai_Oba_correction_eV": 0, "nearest_atoms": ["As 1.32 1.31 1.32", "As 1.32 -1.32 -1.31", "As -1.31 -1.32 1.32", "As -1.39 1.39 -1.39"], "next_state_found": {"method": "HSE06, with r²SCAN's change to the finer mesh in its energy", "higher_by_eV": {"HSE06": 0.05}, "net_spin_μB": 1, "structure": "A 4-fold site of Ga is empty. Its largest moments, in μB, are -0.64 on As, 0.35 on As, 0.34 on As and 0.34 on As. With opposed moments it may be a broken-symmetry stand-in, in which case the true spin state and the gaps to other spins may differ."}}, {"method": "HSE06, with r²SCAN's change to the finer mesh in its energy", "charge": -1, "stable_for_fermi_levels_eV": [0.27, 0.46], "net_spin_μB": 2, "structure": "A 4-fold site of Ga is empty. Its largest moments, in μB, are 0.37 on As, 0.36 on As and 0.36 on As.", "energy_eV": {"HSE06": 3787.912}, "of_which_Kumagai_Oba_correction_eV": 0.156, "nearest_atoms": ["As -1.24 1.23 -1.23", "As 1.32 -1.33 -1.28", "As 1.33 1.28 1.32", "As -1.29 -1.33 1.33"]}, {"method": "HSE06, with r²SCAN's change to the finer mesh in its energy", "charge": -2, "stable_for_fermi_levels_eV": [0.46, 0.69], "net_spin_μB": 1, "structure": "A 4-fold site of Ga is empty. Its largest moments, in μB, are 0.52 on As.", "energy_eV": {"HSE06": 3788.374}, "of_which_Kumagai_Oba_correction_eV": 0.465, "nearest_atoms": ["As -1.23 1.26 -1.23", "As 1.29 -1.22 -1.23", "As -1.24 -1.22 1.28", "As 1.39 1.38 1.38"]}, {"method": "HSE06, with r²SCAN's change to the finer mesh in its energy", "charge": -3, "stable_for_fermi_levels_eV": [0.69, 1.35], "net_spin_μB": 0, "structure": "A 4-fold site of Ga is empty.", "energy_eV": {"HSE06": 3789.067}, "of_which_Kumagai_Oba_correction_eV": 0.939, "nearest_atoms": ["As -1.24 1.24 -1.24", "As 1.25 1.26 1.25", "As -1.26 -1.25 1.25", "As 1.25 -1.25 -1.26"]}], "search": {"charges_tried": [-5, -4, -3, -2, -1, 0, 1, 2, 3], "r2SCAN_relaxations_in_the_small_cell": 422, "r2SCAN_relaxations_in_the_main_cell": 51, "HSE06_relaxations": 11}, "host_crystal": {"lattice": "relaxed in r²SCAN", "primitive_cell_Å": ["2.8335 -2.8335 0.0000", "-2.8335 0.0000 -2.8333", "2.8335 2.8335 0.0000"], "atoms_Å": ["Ga 0.0000 0.0000 0.0000", "As 1.4167 -1.4167 -1.4167"], "static_permittivity_in_r2SCAN_xx_yy_zz": [13.6, 13.6, 13.6], "supercells": {"small": {"atoms": 64, "nearest_image_Å": 11.3}, "main": {"atoms": 216, "nearest_image_Å": 17.0, "matrix": [[3, 6, 3], [3, 0, 3], [3, 0, -3]], "k_point": [0.23, -0.23, -0.25]}, "large": {"atoms": 440, "nearest_image_Å": 23.7}}}, "notes_on_the_results": {"notes_with_values_in_HSE06_unless_they_name_another_method": ["v_Ga(0) has another spin within 0.1 eV, so its spin is undecided.", "In r²SCAN, at some Fermi levels, the atoms of v_Ga are lower as another defect of charge +1, which isn't counted. There: One As lies on a 4-fold site of Ga, with 3 As at 2.49 Å. A 4-fold site of As is empty, 2.30 Å from the As."]}, "run_times": ["search of many r²SCAN relaxations, four at a time, in the small cell, 9 runs (63 atoms): 791 to 2,379 s each on 16 vCPUs (AMD EPYC).", "r²SCAN relaxation, in the main cell: 72 s on 32 vCPUs (AMD EPYC).", "r²SCAN relaxation, in the main cell, 51 runs: 6 to 21 s each on one H100.", "HSE06 band edges, in the primitive cell (2 atoms): 15 s on 32 vCPUs (AMD EPYC).", "r²SCAN band edges, in the primitive cell, 2 runs (2 atoms): 6 to 25 s each on 32 vCPUs (AMD EPYC).", "HSE06 relaxation, in the main cell, 12 runs: 16 to 119 s each on one H100.", "r²SCAN single point, in the main cell on 2×2×2 k-points: 273 s on 32 vCPUs (AMD EPYC).", "r²SCAN single point, in the main cell on 2×2×2 k-points, 15 runs: 10 to 23 s each on one H100.", "r²SCAN single point, in the main cell, 7 runs: 5 to 9 s each on one H100.", "r²SCAN relaxation, in the large cell, 6 runs: 14 to 98 s each on one H100."]}